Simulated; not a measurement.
{"formula": "CuIn3Se5", "space_group": "P1", "property": "orbital make-up of the electronic states", "method": {"name": "r²SCAN+rVV10, with Löwdin's projections of the states", "program": "our DFT code", "known_error": "In our tests on 61 crystals, our DFT code and VASP agreed within 0.05 eV on a centre and 1 point on a share nine times in ten, but another choice of orbitals often changes a share by 10 to 60% of itself, and typically moves a centre by 0.1 eV, or by 0.3 for an early metal's d and 0.7 for a metal's p."}, "notes": ["Our DFT code projects the states on free atoms' orbitals, made orthogonal by Löwdin's method, and our own script averages over energy, so counts and shares are approximate.", "A shell's centre is the mean energy of the middle 80% of its filled states, over all its element's atoms, and its marks are the means around their 10% and 90% points. Its count includes its share of the bonds, so a formally empty shell has one too.", "Energies are from the valence-band top, and states are counted down to −12 eV, or −17 for In 5s, In 5p and Se 4p. A shell may have gaps between its marks, so its centre is a mean and needn't be a level. Weight in a distant band can pull a mark far out, and the centre too.", "The shares of the highest filled and the lowest empty state are means over any states that are degenerate with them. Those within 0.3 eV can differ, since a flatter band nearby can outweigh that state.", "The rest of the states lies in shells that aren't named, such as most elements' outer s, or in no orbital, as between the atoms. Most metals' empty p shells aren't projected on, so their neighbours' counts and shares take in part of that weight.", "These states are calculated without spin–orbit coupling, which would split In 5p and Se 4p.", "The remaining notes are on the crystal's structure and ground state.", "r²SCAN+rVV10 puts Cu's and Ag's filled d levels too high, so such a compound's gap is typically 0.6 to 1.1 eV too narrow, and can close."], "caution": "Some of these results are doubtful; see the notes after them.", "values": {"filled_shells": {"Cu 3d": {"electrons_per_atom": 9.8, "centre_eV": -1.45, "lower_mark_eV": -3.0, "upper_mark_eV": -0.4}, "In 5s": {"electrons_per_atom": 1.0, "centre_eV": -6.43, "lower_mark_eV": -12.5, "upper_mark_eV": -3.6}, "In 5p": {"electrons_per_atom": 1.6, "centre_eV": null, "lower_mark_eV": null, "upper_mark_eV": -1.8}, "Se 4p": {"electrons_per_atom": 4.5, "centre_eV": -3.08, "lower_mark_eV": -5.7, "upper_mark_eV": -1.0}}, "shares_within_0.3_eV_of_the_valence_band_top_percent": {"Se 4p": 53, "Cu 3d": 40, "In 5p": 3, "In 5s": 1, "the rest": 3}, "shares_within_0.3_eV_of_the_conduction_band_bottom_percent": {"Se 4p": 37, "In 5s": 35, "Cu 3d": 4, "In 5p": 1, "the rest": 23}, "shares_of_the_highest_filled_state_percent": {"Se 4p": 61, "Cu 3d": 35, "In 5p": 1, "the rest": 3}, "shares_of_the_lowest_empty_state_percent": {"In 5s": 39, "Se 4p": 32, "Cu 3d": 2, "the rest": 27}}, "structure": {"cell": {"a": 5.736, "b": 7.06, "c": 7.08, "alpha": 80.2, "beta": 66.19, "gamma": 66.24}, "sites": [["Cu", "1a", 0, 0, 0], ["In", "1a", 0.4312, 0.3665, 0.8015], ["In", "1a", 0.6547, 0.5809, 0.1975], ["In", "1a", 0.8395, 0.8003, 0.5813], ["Se", "1a", 0.0921, 0.2536, 0.1195], ["Se", "1a", 0.2747, 0.4571, 0.484], ["Se", "1a", 0.4509, 0.7052, 0.9007], ["Se", "1a", 0.6509, 0.9188, 0.2889], ["Se", "1a", 0.9229, 0.0933, 0.683]], "relaxed_in": "r²SCAN+rVV10", "starting_structure": "a calculated one from the Materials Project"}, "ground_state": {"method": "r²SCAN+rVV10", "program": "our DFT code", "energy_above_hull_meV_per_atom": 4, "magnetic_order": "none"}, "notes_on_the_results": {"notes": ["Part of In 5p lies far down, among the s bands, which pull its lower mark down to −13.3 eV, and can pull its centre too, which comes out at −5.65 eV, so neither is given as a value.", "At the conduction-band bottom the band is so light that few k-points lie near it, so the shares within 0.3 eV of it may be off by 10 points."]}, "run_times": {"this_property": ["Our DFT code, r²SCAN+rVV10 single point with density of states (9 atoms, 150 k-points, 972-point k-mesh for the density of states): 85 s on 16 vCPUs (AMD EPYC)."]}}